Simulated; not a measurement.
{"formula": "C12H9NO4", "space_group": "P-1", "property": "band gap", "method": {"name": "HSE06, without phonons or spin–orbit coupling, but for the values that name the coupling", "program": "dft", "known_error": ""}, "notes": ["Coordinates of k are in the reciprocal axes of the conventional cell."], "structure": {"cell": {"a": 6.484, "b": 7.091, "c": 11.443, "alpha": 79.1, "beta": 78.68, "gamma": 76.2}, "sites": [["C", "2i", 0.0193, 0.2144, 0.1609], ["C", "2i", 0.0887, 0.7205, 0.5202], ["C", "2i", 0.0829, 0.6909, 0.3179], ["C", "2i", 0.138, 0.2326, 0.6659], ["C", "2i", 0.1319, 0.202, 0.4638], ["C", "2i", 0.1386, 0.8292, 0.8812], ["C", "2i", 0.1672, 0.7044, 0.6352], ["C", "2i", 0.2005, 0.1593, 0.3389], ["C", "2i", 0.2021, 0.2879, 0.0791], ["C", "2i", 0.2005, 0.6656, 0.4119], ["C", "2i", 0.2496, 0.1779, 0.556], ["C", "2i", 0.4486, 0.2643, 0.901], ["H", "2i", 0.1256, 0.8238, 0.9774], ["H", "2i", 0.163, 0.6452, 0.2323], ["H", "2i", 0.2255, 0.2168, 0.7398], ["H", "2i", 0.2823, 0.8629, 0.8231], ["H", "2i", 0.3712, 0.6015, 0.4008], ["H", "2i", 0.4216, 0.1219, 0.5444], ["H", "2i", 0.3879, 0.407, 0.8507], ["H", "2i", 0.4324, 0.7192, 0.0488], ["H", "2i", 0.5147, 0.1535, 0.8422], ["O", "2i", 0.2742, 0.1939, 0.984], ["O", "2i", 0.2712, 0.4222, 0.0973], ["O", "2i", 0.3464, 0.6402, 0.6594], ["O", "2i", 0.3748, 0.0813, 0.29], ["N", "2i", 0.0149, 0.2223, 0.2832]], "relaxed_in": "r²SCAN+rVV10", "starting_structure": "a measured one from the Crystallography Open Database"}, "values": {"band_gap_eV": 3.85, "gap_type": "indirect, but nearly direct", "valence_top_at": "zone-boundary point k = (0, 0, 0.5)", "conduction_bottom_at": "zone-boundary point k = (0, 0.5, 0)", "least_direct_gap_eV": 3.87, "least_direct_gap_at": "zone-boundary point k = (0, 0.5, 0)", "band_gap_with_spin_orbit_eV": 3.85}, "ground_state": {"method": "r²SCAN+rVV10", "program": "dft", "energy_above_hull_meV_per_atom": 255, "band_gap_eV": 2.97, "magnetic_order": "none"}, "notes_on_the_results": {"notes": ["Spin–orbit coupling doesn't change the gap in r²SCAN on this structure, and so is taken not to change HSE06's.", "The remaining notes are on the crystal's structure and ground state.", "Its volume ends 9% smaller than in the measured structure from which it began. The calculation leaves out thermal and zero-point expansion."]}, "run_times": {"this_property": ["HSE06 single point with band energies (52 atoms, 24 k-points, bands at 5 k-points): 39 s on 32 vCPUs (Intel Xeon).", "r²SCAN single point, 2 runs (52 atoms): 7 s (24 k-points) and 10 s (90 k-points) on 16 vCPUs (AMD EPYC).", "r²SCAN single point with band energies, 2 runs (52 atoms, 24 k-points): 13 s (bands at 61 k-points) and 18 s (bands at 114 k-points) on 16 vCPUs.", "r²SCAN+SOC single point with band energies (52 atoms, 24 k-points, with a search for the band edges over many further k-points): 21 s on 16 vCPUs (AMD EPYC).", "Together these used 39 vCPU-minutes.", "Of these, the runs added for a study of the band edges with spin–orbit coupling (methods run: r²SCAN, r²SCAN+SOC) used 18 vCPU-minutes.", "A calculation may also rest on runs that weren't added for it."]}}